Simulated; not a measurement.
{"formula": "ZrAg4Zn5", "space_group": "P4/mmm", "property": "Bader charges", "method": {"name": "r²SCAN, with Bader's analysis of the density", "program": "our DFT code", "known_error": "In our tests on over 100 crystals, our DFT code's and VASP's mean charges of an element differed by 0.01 e in the median, and by about 0.3 e at most, in perchlorates, where our DFT code's match a calculation with all the electrons."}, "notes": ["Sites are numbered by element in the order of the structure's list, and are given only where an element's atoms differ by 0.05 e or more.", "A Bader charge is not an oxidation state: in a salt it's usually smaller, and in an alloy it also counts how the atoms share the space.", "Our own script averages the atoms' charges, and gives any maximum of the density on a bond between two like atoms of a non-metal or metalloid to those atoms.", "Electrons between the atoms, as in an electride, count as an atom's unless the density has a maximum there."], "structure": {"cell": {"a": 3.063, "c": 17.126}, "sites": [["Zr", "1a", 0, 0, 0], ["Ag", "2g", 0, 0, 0.2092], ["Ag", "2g", 0, 0, 0.4034], ["Zn", "1d", 0.5, 0.5, 0.5], ["Zn", "2h", 0.5, 0.5, 0.1133], ["Zn", "2h", 0.5, 0.5, 0.3059]], "relaxed_in": "r²SCAN", "starting_structure": "a calculated one from the Alexandria database"}, "values": {"mean_charges_e": {"Zr": 1.03, "Ag": -0.31, "Zn": 0.04}, "charges_of_unlike_sites_e": {"Zn1": 0.3, "Zn2": -0.34, "Zn3": 0.3}, "mean_basin_volumes_Å3": {"Zr": 16.6, "Ag": 18.0, "Zn": 14.5}}, "ground_state": {"method": "r²SCAN", "program": "our DFT code", "energy_above_hull_meV_per_atom": 60, "magnetic_order": "none"}, "run_times": {"this_property": ["Our DFT code, r²SCAN single point with Bader charges (10 atoms, 512 k-points): 26 s on 4 vCPUs (AMD EPYC)."]}}